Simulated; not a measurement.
{"formula": "Ca7CrN6", "space_group": "Pbcn", "property": "magnetic ground state among collinear orders", "method": {"name": "r²SCAN", "program": "dft", "known_error": "On insulators without a U in our tests, it told rightly whether a magnet has a net moment or is an antiferromagnet in 124 of 135, missed measured ordered moments by 0.4 μB on average, and gave an order to 9 of 22 that really have none. Its competing phases and elements may have used any of our builds. Put on one zero, their energies agreed within 0.13 meV per atom in nine of ten, but about one magnetic run in fifty ended in another state."}, "notes": ["The moments are spins alone, and a site's is that within a sphere whose radius is about 0.4 of its atom's shortest bond."], "caution": "Some of these results are doubtful; see the notes after them.", "structure": {"cell": {"a": 10.84, "b": 6.178, "c": 13.008}, "sites": [["Ca", "4c", 0, 0.0581, 0.25], ["Ca", "8d", 0.0377, 0.2316, 0.523], ["Ca", "8d", 0.2051, 0.3917, 0.1179], ["Ca", "8d", 0.2303, 0.3524, 0.8734], ["Cr", "4c", 0, 0.5661, 0.25], ["N", "8d", 0.0488, 0.3933, 0.3574], ["N", "8d", 0.1296, 0.2571, 0.7075], ["N", "8d", 0.1661, 0.0919, 0.9952]], "relaxed_in": "r²SCAN", "starting_structure": "a calculated one from the Materials Project"}, "values": {"magnetic_order": "antiferromagnetic", "kind_of_order_is_decided_in_this_method": true, "net_moment_μB_per_formula_unit": 0.0, "site_moments_μB": {"Cr": [1.34, -1.34]}, "list_of_orders": [{"order": "the ground state's order (spins opposed in all of the Cr–Cr pairs at 6.18 Å, half at 6.24 Å and none at 6.56 Å)", "energy_meV_per_magnetic_atom": -6.4}, {"order": "spins opposed in all of the Cr–Cr pairs at 6.18 Å, half at 6.24 Å and half at 6.56 Å", "energy_meV_per_magnetic_atom": -6.1}, {"order": "spins opposed in all of the Cr–Cr pairs at 6.18 Å, half at 6.24 Å and all at 6.56 Å", "energy_meV_per_magnetic_atom": -5.8}, {"order": "spins opposed in none of the Cr–Cr pairs at 6.18 Å, all at 6.24 Å and all at 6.56 Å", "energy_meV_per_magnetic_atom": -4.9}, {"order": "parallel spins", "energy_meV_per_magnetic_atom": 0}]}, "ground_state": {"method": "r²SCAN", "program": "dft", "energy_above_hull_meV_per_atom": 36}, "notes_on_the_results": {"notes": ["By their coarse meshes of k-points, the list's energies can be several meV off.", "Spins are opposed in all of the Cr–Cr pairs at 6.18 Å and in half at 6.24 Å. With its spins parallel, the net moment is 2.00 μB per formula unit, which counts the spin outside the spheres too.", "This is the lowest state found from 13 collinear starts. The list's distances and energies, per Cr, are from rougher runs with fewer k-points, on the structure relaxed from parallel spins. With the full k-points, and relaxed only where that promised a gain, this state lies 6.3 meV per Cr below parallel spins. Relaxing this order promised next to no gain, so its structure is the one to which the parallel start relaxed. The list leaves out further states, from −4.7 up.", "Without a U, the gap in r²SCAN of a compound with moments on an open d shell can be several times too narrow."]}}